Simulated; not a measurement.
{"case": "C in place of Ge or Si at the interface of SiO₂ on Si₀.₅Ge₀.₅(001)", "method": "The results below are calculated by density functional theory, and not measured. Each follows the name of its functional. The learned potential PET-MAD relaxed 359 starting structures. From its lowest, r²SCAN in our DFT code (PAW, 500 eV, Gaussian smearing of 0.1 eV) relaxed 16 to 0.02 eV/Å on a shifted 3×3 k-mesh, and gave the listed sites' values on 5×5. The slab has a dipole correction. Its two ends are held, at the distance that PET-MAD's relaxation or else the clean cell gave, unless r²SCAN's stress across it was over 0.3 GPa and so reset that. HSE06, also in our DFT code, ran on the whole cell at r²SCAN's structures. Its value is its difference from r²SCAN on 3×3, added to r²SCAN's. Taking that on 2×2 instead moves the energies and shifts that are given by up to 0.01 eV. For the lower density, only each region's lowest site, and any undistorted rival of a distorted one, were relaxed again by r²SCAN in a wider cell, with spin where they had it and values on 3×3. The meshes leave a change of under about 0.03 eV between the densities unresolved. A site has spin only where a moment is given. Nothing has spin–orbit coupling.", "check_against_measurements": "This method failed its check against measurements: at Si/SiO₂, r²SCAN missed six segregation energies from silicon's interior by 0.46 eV (root mean square), binding all five donors and acceptors 0.4 to 0.5 eV too weakly, and HSE06 did no better. Four energies that involve the oxide's interior put the dopant 2.5 to 4.6 eV too high there, and five potential steps missed measured changes in the band offset, mostly at unknown densities of dopant, by 1.06 eV, against 0.64 eV for guessing no change. No measurement tested the offsets themselves, which site is lowest, or any interface but SiO₂ on Si and on SiC.", "numerical_checks": "In 13 cases at insulators, r²SCAN single points in VASP came within 0.06 eV of our DFT code's for one segregation energy each and any shift, and a finer k-mesh moved those by up to 0.03 eV. A longer search found one lower site for that energy, of N by 0.18 eV, and a form of Se in Si that only a dense sheet can take.", "limits": "This is one ordered interface at 0 K, with one dopant atom in each cell. It has no steps, dislocations, vacancies, clusters or second phases, which can dominate a real sample, and nothing tests whether so much of the dopant would dissolve.", "interface": "Calculated figures here are r²SCAN's, unless another method is named. The slab has 30 Å of Si₀.₅Ge₀.₅(001), at r²SCAN's lattice constant (a = 5.549 Å), under 16 Å of SiO₂. The Si₀.₅Ge₀.₅ is an ordered stand-in for the random alloy, in which every atom has two Ge and two Si neighbours. Its top plane was made of pure Si, so that no Ge bonds to O. The oxide is one small network of SiO₄ tetrahedra, of about 2.2 g/cm³ on average, which stands in for the glass but repeats with the cell. The middle of its widest cage is about 3.0 Å from the nearest atom. No bond dangles, and hydrogen closes both outer faces. The cell has four Si atoms that bond both to O and to the semiconductor, with which they are counted. They lie in one plane, and each has two O neighbours. Two O atoms each bridge two of them. It is from 144 networks that were annealed by switching bonds under a model of springs. Of the denser ones, the learned potential PET-MAD picked and annealed four of low energy, and r²SCAN's energies chose among those. A real interface has many local structures, and this is only one. It was relaxed in r²SCAN with its top free, and its outer atoms at both ends are held from then on. Two dozen coolings of 3 ps with PET-MAD, which began at 700 to 1900 K, all returned to it.", "definitions": "The segregation energy is that of the cell with C on the lowest site found at the interface, less that with it on the lowest found in one side's interior, both in place of Ge or Si. It is negative where the dopant prefers the interface, which reaches from about 3.9 Å under the boundary to 3.4 Å over it. The boundary is the height at which Si₀.₅Ge₀.₅, below, meets SiO₂. The energies in sites count from that lowest site at the interface. Every cell is neutral and has one dopant, so in an interior too the dopants form a sheet. Its carriers can pass to the other side, 1 to 2 nm away, so that reference isn't a bulk crystal's at a set Fermi level. The shift, or potential step, is the rise that the dopant gives to the bands of SiO₂ against those of Si₀.₅Ge₀.₅, from the electrostatic potential at each side's deep atoms. C was also tried in place of O or as an interstitial, with DFT only where the potential put that near the lowest. Sites that replace different atoms are compared at the chemical potentials that the crystals Si, Ge and SiO₂ set, which is the oxygen-poor limit, with silica or germania in the quartz form.", "dopant_density_in_1e14_per_cm2": 1.62, "segregation_energy_eV": {"from the interior of Si₀.₅Ge₀.₅": {"r2SCAN": -0.99, "HSE06": -0.96}, "from the interior of SiO₂": {"r2SCAN": null, "HSE06": null}}, "potential_step_eV": {"r2SCAN": -0.02, "HSE06": -0.02}, "lowest_site_at_the_interface": {"relaxed_in": "r2SCAN", "place": "the second atomic layer of Si₀.₅Ge₀.₅", "sort": "in place of Ge", "height_over_the_boundary_A": -1.8, "neighbours": "3 Si at 1.97 to 2.00 Å and 1 Ge at 2.18 Å", "replaces_atom": 6}, "partition_energy_eV": {"inside SiO₂ less inside Si₀.₅Ge₀.₅": {"r2SCAN": null, "HSE06": null}}, "at_a_lower_density_in_r2SCAN": {"dopant_density_in_1e14_per_cm2": 0.81, "segregation_energy_eV": {"from the interior of Si₀.₅Ge₀.₅": -1.1, "from the interior of SiO₂": null}, "potential_step_eV": -0.03, "neighbours_at_the_interface": "3 Si at 1.95 to 1.99 Å and 1 Ge at 2.17 Å"}, "sites": [{"relaxed_in": "r2SCAN", "place": "the interior of Si₀.₅Ge₀.₅", "sort": "in place of Si", "height_over_the_boundary_A": -14.3, "neighbours": "2 Si at 2.00 to 2.01 Å and 2 Ge at 2.14 Å", "replaces_atom": 42, "counts_as_the_interface": false, "energy_eV": {"r2SCAN": 0.99, "HSE06": 0.96}}, {"relaxed_in": "r2SCAN", "place": "the interior of Si₀.₅Ge₀.₅", "sort": "in place of Ge", "height_over_the_boundary_A": -12.9, "neighbours": "2 Si at 2.01 Å and 2 Ge at 2.14 Å", "replaces_atom": 39, "counts_as_the_interface": false, "energy_eV": {"r2SCAN": 1.0}}, {"relaxed_in": "r2SCAN", "place": "the sixth atomic layer of Si₀.₅Ge₀.₅", "sort": "in place of Ge", "height_over_the_boundary_A": -7.4, "neighbours": "2 Si at 2.00 Å and 2 Ge at 2.14 to 2.15 Å", "replaces_atom": 23, "counts_as_the_interface": false, "energy_eV": {"r2SCAN": 0.95}}, {"relaxed_in": "r2SCAN", "place": "the third atomic layer of Si₀.₅Ge₀.₅", "sort": "in place of Si", "height_over_the_boundary_A": -3.3, "neighbours": "2 Si at 1.98 to 2.00 Å and 2 Ge at 2.12 Å", "replaces_atom": 10, "counts_as_the_interface": true, "energy_eV": {"r2SCAN": 0.78}, "potential_step_eV": {"r2SCAN": 0.04}}, {"relaxed_in": "r2SCAN", "place": "the second atomic layer of Si₀.₅Ge₀.₅", "sort": "in place of Si", "height_over_the_boundary_A": -1.9, "neighbours": "3 Si at 1.98 to 2.02 Å and 1 Ge at 2.17 Å", "replaces_atom": 8, "counts_as_the_interface": true, "energy_eV": {"r2SCAN": 0.34}, "potential_step_eV": {"r2SCAN": 0.09}}, {"relaxed_in": "r2SCAN", "place": "the second atomic layer of Si₀.₅Ge₀.₅", "sort": "in place of Si", "height_over_the_boundary_A": -1.9, "neighbours": "3 Si at 1.98 to 2.01 Å and 1 Ge at 2.17 Å", "replaces_atom": 5, "counts_as_the_interface": true, "energy_eV": {"r2SCAN": 0.19}, "potential_step_eV": {"r2SCAN": 0.04}}, {"relaxed_in": "r2SCAN", "place": "the second atomic layer of Si₀.₅Ge₀.₅", "sort": "in place of Ge", "height_over_the_boundary_A": -1.8, "neighbours": "3 Si at 1.98 to 2.03 Å and 1 Ge at 2.16 Å", "replaces_atom": 7, "counts_as_the_interface": true, "energy_eV": {"r2SCAN": 0.11, "HSE06": 0.13}, "potential_step_eV": {"r2SCAN": 0.04, "HSE06": 0.04}}, {"relaxed_in": "r2SCAN", "place": "the second atomic layer of Si₀.₅Ge₀.₅", "sort": "in place of Ge", "height_over_the_boundary_A": -1.8, "neighbours": "3 Si at 1.97 to 2.00 Å and 1 Ge at 2.18 Å", "replaces_atom": 6, "counts_as_the_interface": true, "energy_eV": {"r2SCAN": 0.0, "HSE06": 0.0}, "potential_step_eV": {"r2SCAN": -0.02, "HSE06": -0.02}}, {"relaxed_in": "r2SCAN", "place": "the first atomic layer of Si₀.₅Ge₀.₅", "sort": "in place of Si", "height_over_the_boundary_A": -0.6, "neighbours": "2 O at 1.40 to 1.41 Å, 1 Si at 2.08 Å and 1 Ge at 2.14 Å", "replaces_atom": 2, "counts_as_the_interface": true, "energy_eV": {"r2SCAN": 3.51}, "potential_step_eV": {"r2SCAN": -0.09}}, {"relaxed_in": "r2SCAN", "place": "the interior of SiO₂", "sort": "in place of O", "height_over_the_boundary_A": 8.1, "neighbours": "1 O at 1.64 Å and 2 Si at 1.80 to 1.82 Å", "replaces_atom": 144, "moved_off_that_site_A": 0.9, "counts_as_the_interface": false, "energy_eV": {"r2SCAN": 3.11}, "raises_the_upper_ends_levels_against_the_lowers_by_eV": {"r2SCAN": -0.73}}, {"relaxed_in": "r2SCAN", "place": "the interior of SiO₂", "sort": "in place of Si", "height_over_the_boundary_A": 8.9, "neighbours": "4 O at 1.38 to 1.41 Å", "replaces_atom": 102, "counts_as_the_interface": false, "energy_eV": {"r2SCAN": 5.64}}, {"relaxed_in": "r2SCAN", "place": "the interior of SiO₂", "sort": "in place of Si", "height_over_the_boundary_A": 9.7, "neighbours": "4 O at 1.37 to 1.40 Å", "replaces_atom": 110, "counts_as_the_interface": false, "energy_eV": {"r2SCAN": 5.51, "HSE06": 5.05}}], "change_in_an_electrons_potential_energy": {"about": "In r²SCAN, with the dopant on that lowest site: the median over the other atoms in slices of 4 Å, against the deep atoms of Si₀.₅Ge₀.₅.", "height_over_the_boundary_A": [-29, -25, -22, -18, -14, -10, -6, -2, 2, 6, 10, 14], "eV": [0.0, 0.0, 0.0, 0.0, 0.0, 0.0, 0.03, 0.01, -0.01, -0.02, -0.02, -0.02]}, "why_null": ["For r²SCAN's segregation energy from SiO₂, HSE06's segregation energy from SiO₂, r²SCAN's partition energy, HSE06's partition energy and the lower density's energy from SiO₂: such values for the interior of SiO₂ missed measurements by 2.5 eV or more, so the calculated energies in the oxide are given only in sites."], "structures": {"about": "Cartesian positions in Å, both relaxed in r²SCAN. The doped one has the lowest site at the interface, and began from PET-MAD's relaxed structure. Atoms count from 1.", "cell": [[7.8476, 0.0, 0.0], [0.0, 7.8476, 0.0], [0.0, 0.0, 60.2923]], "boundary_z": 37.01, "held_atoms": [81, 82, 83, 84, 85, 86, 87, 88, 89, 90, 91, 92, 93, 94, 95, 96, 100, 104, 105, 116, 118, 119, 120, 121, 128, 129, 136, 147, 151, 164], "clean": ["Si 3.935 1.485 36.465", "Si 3.934 6.178 36.492", "Si 0.022 1.631 36.516", "Si 7.799 6.354 36.513", "Si 5.907 1.876 35.210", "Ge 5.880 5.977 35.155", "Ge 1.969 1.931 35.192", "Si 1.937 5.871 35.258", "Ge 5.925 3.896 33.881", "Si 5.856 0.029 33.719", "Ge 1.991 7.792 33.775", "Si 1.926 3.933 33.876", "Ge 3.903 3.900 32.489", "Si 3.929 0.024 32.372", "Ge 7.838 7.802 32.385", "Si 0.021 3.930 32.461", "Si 3.930 1.968 31.041", "Ge 3.905 5.878 31.046", "Ge 7.832 1.985 31.045", "Si 0.022 5.831 31.035", "Si 5.863 1.946 29.663", "Ge 5.907 5.883 29.653", "Ge 1.979 1.999 29.646", "Si 1.946 5.841 29.654", "Ge 5.908 3.891 28.256", "Si 5.863 0.013 28.283", "Ge 1.985 7.820 28.283", "Si 1.940 3.941 28.245", "Ge 3.904 3.894 26.869", "Si 3.944 0.013 26.889", "Ge 7.826 7.821 26.893", "Si 0.017 3.939 26.867", "Si 3.944 1.930 25.491", "Ge 3.903 5.905 25.492", "Ge 7.826 1.972 25.492", "Si 0.017 5.866 25.491", "Si 5.866 1.933 24.104", "Ge 5.906 5.907 24.102", "Ge 1.983 1.974 24.104", "Si 1.941 5.864 24.106", "Ge 5.907 3.897 22.720", "Si 5.865 0.016 22.711", "Ge 1.983 7.820 22.713", "Si 1.941 3.939 22.720", "Ge 3.901 3.898 21.332", "Si 3.943 0.016 21.325", "Ge 7.826 7.822 21.326", "Si 0.019 3.939 21.331", "Si 3.942 1.939 19.941", "Ge 3.902 5.902 19.941", "Ge 7.826 1.980 19.941", "Si 0.019 5.861 19.941", "Si 5.865 1.939 18.554", "Ge 5.906 5.903 18.552", "Ge 1.982 1.981 18.552", "Si 1.941 5.862 18.554", "Ge 5.907 3.898 17.164", "Si 5.864 0.017 17.167", "Ge 1.983 7.822 17.166", "Si 1.940 3.941 17.165", "Ge 3.901 3.900 15.779", "Si 3.943 0.017 15.777", "Ge 7.824 7.824 15.780", "Si 0.019 3.941 15.776", "Si 3.941 1.941 14.391", "Ge 3.903 5.904 14.390", "Ge 7.827 1.979 14.390", "Si 0.017 5.865 14.391", "Si 5.864 1.942 13.008", "Ge 5.907 5.904 12.999", "Ge 1.983 1.980 12.999", "Si 1.940 5.866 13.008", "Ge 5.915 3.896 11.613", "Si 5.855 0.023 11.621", "Ge 1.991 7.820 11.613", "Si 1.932 3.947 11.621", "Ge 3.897 3.902 10.248", "Si 3.947 0.019 10.216", "Ge 7.821 7.825 10.248", "Si 0.023 3.943 10.216", "Si 3.924 1.962 8.850", "Ge 3.924 5.886 8.850", "Ge 0.000 1.962 8.850", "Si 0.000 5.886 8.850", "Si 5.886 1.962 7.463", "Ge 5.886 5.886 7.463", "Ge 1.962 1.962 7.463", "Si 1.962 5.886 7.463", "H 5.886 0.808 6.528", "H 5.886 3.116 6.528", "H 5.886 4.697 6.500", "H 5.886 7.075 6.500", "H 1.962 3.151 6.500", "H 1.962 0.773 6.500", "H 1.962 7.040 6.528", "H 1.962 4.732 6.528", "Si 3.317 4.917 39.231", "Si 2.543 6.625 47.849", "Si 4.702 6.402 43.521", "Si 1.276 5.886 52.466", "Si 2.407 2.810 44.075", "Si 6.101 1.882 45.882", "Si 5.127 5.834 49.516", "Si 1.563 0.877 51.573", "Si 4.183 4.765 52.261", "Si 7.362 7.456 44.523", "Si 4.293 2.177 39.441", "Si 2.154 5.763 45.045", "Si 3.389 7.517 41.107", "Si 3.296 1.524 46.653", "Si 0.172 6.763 49.862", "Si 5.273 3.320 43.318", "Si 0.854 0.900 42.207", "Si 5.178 2.858 48.457", "Si 0.302 4.100 38.575", "Si 4.535 1.782 51.199", "Si 6.879 2.539 40.665", "H 0.487 5.499 53.637", "H 5.272 0.819 52.019", "H 4.815 5.151 53.525", "H 0.978 2.011 52.295", "O 3.849 2.551 43.381", "O 1.325 2.146 43.108", "O 6.036 3.032 44.728", "O 1.849 4.416 38.824", "O 2.557 5.582 46.606", "O 3.882 6.501 48.743", "O 3.007 1.284 50.965", "O 4.755 5.722 51.084", "O 6.176 2.803 42.092", "O 2.504 0.290 47.296", "O 5.855 1.844 39.630", "O 2.329 2.160 45.544", "O 5.380 4.380 48.894", "O 4.597 7.319 42.179", "O 0.367 5.742 51.118", "O 0.260 1.508 40.841", "O 7.404 3.920 40.001", "O 7.552 0.121 43.010", "O 7.289 0.845 45.562", "O 0.726 6.501 44.964", "O 0.561 0.410 50.374", "O 3.892 2.276 37.886", "O 5.930 6.730 44.507", "O 3.322 6.622 44.335", "O 2.057 4.368 44.255", "O 1.745 7.447 52.578", "O 3.289 6.204 40.185", "O 1.200 6.335 48.694", "O 6.322 2.523 47.353", "O 2.573 4.925 52.368", "O 7.542 5.377 37.798", "O 0.031 0.067 37.059", "O 2.003 7.670 41.910", "O 5.282 1.914 49.764", "O 6.485 6.703 49.354", "O 0.110 2.722 37.735", "O 4.013 3.675 40.016", "O 3.507 1.010 40.217", "O 4.687 1.076 45.939", "O 4.097 5.304 37.863", "O 3.887 7.760 36.923", "O 4.933 4.870 43.086", "O 4.521 3.218 51.947", "O 3.714 2.624 47.778"], "doped": ["Si 3.951 1.531 36.570", "Si 4.217 6.230 36.417", "Si 0.007 1.608 36.648", "Si 7.544 6.311 36.450", "Si 5.917 2.038 35.401", "C 5.888 6.144 35.372", "Ge 1.960 1.905 35.323", "Si 1.960 5.916 35.380", "Ge 5.927 4.275 34.248", "Si 5.871 -0.123 34.143", "Ge 1.997 7.795 33.901", "Si 1.931 3.961 34.069", "Ge 3.952 4.001 32.771", "Si 4.013 0.009 32.657", "Ge 7.772 7.801 32.662", "Si -0.016 4.052 32.742", "Si 4.015 2.007 31.381", "Ge 3.917 5.921 31.270", "Ge 7.754 2.041 31.389", "Si 0.017 5.884 31.254", "Si 5.867 1.988 29.917", "Ge 5.909 5.913 29.880", "Ge 1.982 2.044 30.042", "Si 1.951 5.895 29.902", "Ge 5.911 3.919 28.503", "Si 5.867 0.055 28.541", "Ge 1.988 7.900 28.587", "Si 1.945 3.954 28.559", "Ge 3.892 3.915 27.148", "Si 3.937 0.065 27.168", "Ge 7.840 7.870 27.171", "Si 0.036 3.959 27.148", "Si 3.942 1.965 25.755", "Ge 3.890 5.940 25.786", "Ge 7.833 2.006 25.757", "Si 0.034 5.900 25.784", "Si 5.869 1.965 24.377", "Ge 5.908 5.937 24.404", "Ge 1.985 2.002 24.367", "Si 1.943 5.894 24.381", "Ge 5.909 3.934 23.002", "Si 5.867 0.039 22.996", "Ge 1.985 7.845 22.984", "Si 1.944 3.970 22.992", "Ge 3.906 3.926 21.608", "Si 3.948 0.037 21.603", "Ge 7.825 7.842 21.603", "Si 0.019 3.968 21.608", "Si 3.947 1.962 20.220", "Ge 3.905 5.925 20.213", "Ge 7.825 2.003 20.220", "Si 0.020 5.884 20.213", "Si 5.867 1.958 18.829", "Ge 5.908 5.921 18.824", "Ge 1.984 2.000 18.833", "Si 1.943 5.881 18.828", "Ge 5.908 3.915 17.437", "Si 5.866 0.036 17.440", "Ge 1.984 7.842 17.441", "Si 1.942 3.958 17.441", "Ge 3.901 3.913 16.053", "Si 3.944 0.032 16.051", "Ge 7.826 7.838 16.053", "Si 0.022 3.954 16.050", "Si 3.942 1.953 14.663", "Ge 3.904 5.916 14.664", "Ge 7.828 1.992 14.662", "Si 0.019 5.877 14.665", "Si 5.865 1.950 13.280", "Ge 5.908 5.912 13.272", "Ge 1.984 1.988 13.270", "Si 1.941 5.874 13.280", "Ge 5.916 3.903 11.885", "Si 5.856 0.030 11.892", "Ge 1.992 7.826 11.884", "Si 1.932 3.954 11.892", "Ge 3.897 3.903 10.519", "Si 3.948 0.021 10.487", "Ge 7.821 7.827 10.519", "Si 0.024 3.945 10.487", "Si 3.924 1.962 9.120", "Ge 3.924 5.886 9.120", "Ge 0.000 1.962 9.120", "Si 0.000 5.886 9.120", "Si 5.886 1.962 7.732", "Ge 5.886 5.886 7.732", "Ge 1.962 1.962 7.732", "Si 1.962 5.886 7.732", "H 5.886 0.808 6.798", "H 5.886 3.116 6.798", "H 5.886 4.697 6.770", "H 5.886 7.075 6.770", "H 1.962 3.151 6.770", "H 1.962 0.773 6.770", "H 1.962 7.040 6.798", "H 1.962 4.732 6.798", "Si 3.359 5.083 39.096", "Si 2.542 6.619 47.840", "Si 4.677 6.420 43.533", "Si 1.276 5.886 52.466", "Si 2.437 2.797 44.048", "Si 6.124 1.883 45.883", "Si 5.126 5.828 49.514", "Si 1.563 0.877 51.573", "Si 4.183 4.765 52.261", "Si 7.360 7.458 44.516", "Si 4.255 2.335 39.521", "Si 2.137 5.750 45.034", "Si 3.404 7.594 41.086", "Si 3.309 1.519 46.636", "Si 0.171 6.763 49.861", "Si 5.304 3.345 43.331", "Si 0.852 0.888 42.168", "Si 5.180 2.853 48.453", "Si 0.354 4.146 38.542", "Si 4.535 1.782 51.199", "Si 6.930 2.648 40.659", "H 0.487 5.499 53.637", "H 5.272 0.819 52.019", "H 4.815 5.151 53.525", "H 0.978 2.011 52.295", "O 3.895 2.548 43.380", "O 1.382 2.123 43.057", "O 6.073 3.038 44.733", "O 1.860 4.714 38.619", "O 2.540 5.573 46.597", "O 3.881 6.487 48.734", "O 3.007 1.284 50.965", "O 4.755 5.722 51.084", "O 6.227 2.906 42.089", "O 2.519 0.283 47.280", "O 5.843 2.093 39.601", "O 2.345 2.143 45.517", "O 5.382 4.373 48.896", "O 4.572 7.305 42.175", "O 0.367 5.742 51.118", "O 0.218 1.511 40.825", "O 7.582 4.001 40.038", "O 7.561 0.130 43.007", "O 7.311 0.844 45.563", "O 0.696 6.465 44.947", "O 0.559 0.410 50.375", "O 3.739 2.262 38.004", "O 5.909 6.771 44.504", "O 3.290 6.642 44.336", "O 2.073 4.354 44.238", "O 1.745 7.447 52.578", "O 3.387 6.432 39.972", "O 1.200 6.343 48.690", "O 6.333 2.518 47.359", "O 2.573 4.925 52.368", "O 7.364 5.221 37.661", "O -0.169 0.003 37.066", "O 1.968 7.631 41.822", "O 5.277 1.909 49.762", "O 6.484 6.700 49.353", "O 0.269 2.655 37.891", "O 3.912 3.850 40.003", "O 3.559 1.207 40.424", "O 4.706 1.081 45.929", "O 4.281 5.303 37.770", "O 4.098 7.782 36.922", "O 4.916 4.885 43.130", "O 4.521 3.218 51.947", "O 3.721 2.620 47.763"]}, "run_times": ["r²SCAN relaxation in our DFT code, 35 runs (165 to 330 atoms): 159 to 1,157 s each on 16 vCPUs (AMD EPYC, Intel Xeon).", "search of the dopant's sites with the learned potential PET-MAD (165 atoms): 1,072 s on 16 vCPUs (AMD EPYC).", "r²SCAN single point in our DFT code, 26 runs (2 to 165 atoms): 6 to 346 s each on 16 vCPUs (AMD EPYC).", "HSE06 single point in our DFT code, 5 runs (165 atoms): 175 to 241 s each on 32 vCPUs (AMD EPYC).", "HSE06 single point in our DFT code, 7 runs (2 to 165 atoms): 6 to 212 s each on 16 vCPUs (AMD EPYC).", "r²SCAN single point in our DFT code, 4 runs (330 atoms): 165 to 323 s each on 32 vCPUs (AMD EPYC).", "r²SCAN band edges of a bulk crystal in our DFT code, 2 runs (8 atoms): 5 to 12 s each on 16 vCPUs (AMD EPYC).", "HSE06 band edges of a bulk crystal in our DFT code (8 atoms): 25 s on 16 vCPUs (AMD EPYC)."]}